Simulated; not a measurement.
{"film": "amorphous In–Sn oxide (In:Sn = 5:1)", "defect": "an oxygen vacancy", "series": "Oxygen vacancies in amorphous In–Sn oxide (In:Sn = 5:1), from site to site", "method": "Plane-wave PAW DFT in our DFT code, at the one k-point (¼, ¼, ¼) and at the film's own fixed lattice. r²SCAN found the structures, with the middle of a smooth cutoff at 330 eV in the searches and then at 540 eV. HSE06, DD-PBE0 and HISS are single points at those structures, at 510 eV. DD-PBE0 has 1/ε∞ = 0.242 of exact exchange, by the film's calculated ε∞, and HISS is a double range-separated hybrid. An even number of electrons was relaxed without spin, and then tested for a lower magnetic state in r²SCAN, but in the hybrids only at saddles with a narrow gap. \"HSE06, relaxed\" is no single point, but has each structure converged again in HSE06. At each charge DFT relaxed starting structures about the site, and for a full shell that stayed there a learned potential proposed more. The lowest form at the site was taken, which needn't be the lowest in the cell. Where hops were searched, it then settled, step by step, into any lower minimum that it reaches with its electrons kept, either over less than 0.2 eV or, if that minimum is no hop away, by a way no higher than its lowest hop. Values are for the settled form unless they say otherwise. A vacancy lies at that O site of the perfect film which is left over when all O are matched to those by the least movement, so it can move while trapped electrons stay on some of the same metals. An ionised one often settles at another site, and its main level then includes that move. Annealing, which wasn't done, would let an ionised one find lower sites and the glass close up further about it, and so raise its levels. Where no other start held two electrons, some moved metals or an O by 1 to 3 Å to make room for them, and how fast such a form arises is unknown. A formation energy has the Fermi level at the conduction edge, counts O from ½O₂ and H from ½H₂ at rest, and has Kumagai and Oba's correction for a charge's images. A level (q/q′) is the Fermi level at which those charges tie. Levels are counted from the same method's conduction edge in the perfect cell, with its atoms at rest, so a negative one is in the gap and a positive one in the band. That edge is at Γ, from a 2×2×2 mesh. Electrons that spread over more than a quarter of the atoms are the band's, and give no value. Atoms' shares and charges, lengths and harmonic wavenumbers are r²SCAN's. A free energy adds the ideal gas and three modes for each atom that comes or goes, and no other change in the film's vibrations or edges. To see whether the glass itself had relaxed, each full shell's form was undone, with any missing O put back in the best of up to 25 holes. A form one hop away wasn't, and may include such a gain. It's the end of one of the lowest few hops, and others may end lower. A metal counts as bonded to O and to H within 2.65 and 2.45 Å for In and 2.6 and 2.35 Å for Sn. A bond to O is broken or made if it passes that by 0.15 Å on both sides. Coordinates are in Å from the O, the vacant site, the H or the middle of two H.", "film's_making": "The film is modelled by 6 cubic and periodic cells of 155 atoms, with no surface and no hydrogen of their own. They're fully oxidised (In at +3, Sn at +4), so no cation dopes them, and they have no carriers. A learned potential cooled each from a melt, at 30 K/ps from 1,900 to 700 K, at no pressure. Its cations began mixed at random, and cells so small can't show whether they would separate. 3 more of this film's cells were dropped for beginning to crystallise. r²SCAN relaxed the cells to zero pressure, though a cube keeps a shear stress, mostly of 1 to 2 GPa, and aged them: it put a vacancy (neutral, and +2) or a proton at each O, or a hydride beside each metal atom, relaxed, undid that and relaxed again, and kept forms that were over 0.04 eV lower with no O–O or metal–metal bond. A wider search can still find lower ones. A sputtered or ALD film isn't made so, and its structure may differ.", "known_errors": "A random sample of defects was repeated, across some tens of amorphous oxides of In or Sn with various other cations. At the same structures, 34 r²SCAN levels differed in VASP by 0.03 eV, and 70 formation energies by 0.05 (root mean squares; 2 and 4% of the gap). From each method's conduction edge, 136 levels lay on average 0.53 eV higher in r²SCAN than in the RPA with G₀W₀'s edge, and 0.38 higher in HSE06 (20 and 14% of G₀W₀'s gap). DD-PBE0's and HISS's differed from the RPA's by 2 and 4% of it (root mean squares), though their gaps are 19 and 23% wider. None of those was a one-electron level, or that of a hydroxyl's own search. The following tests are of the same methods in amorphous In–Ga–Zn oxides, and not in this film. At 34 sites r²SCAN's search was repeated with twice the effort and another seed. Of their 60 forms, 49 kept their energy within 0.05 eV. Seven came out lower, by up to 0.4 eV (about 30% of r²SCAN's gap), and four higher, by up to 0.75. Forms in five compositions were relaxed again in cells eight times as large, in r²SCAN at the lower cutoff and with no new search. Some bare vacancies then gave their electrons to the band, and fell by 0.4 to 1.5 eV (30% of r²SCAN's gap or more), so the small cell can hold forms that a film wouldn't. They were all three neutral ones whose filled level lay within 0.3 eV of the conduction edge, three of 13 from there to 0.7, and seven of nine at +1 within 0.6, but none of 13 deeper forms. With electrons kept at the defect, 39 levels moved by 0.05 eV (root mean square; 4% of that gap), and 81 formation energies by 0.06, but 20 others, in which more than five atoms move over 0.5 Å, by 0.18 (15%). Where the ionised vacancy barely stays at its site, how far it settles depends on the search. ", "lab_check": "Nothing that this method gives for defects in this film has been checked against measurements. Against six measured amorphous oxides with Sn or Mg, HSE06's gaps were on average 31% too narrow, and HISS's and DD-PBE0's 12 and 15% off (root mean squares). What follows is of the same method in oxides of In, Ga and Zn alone. We found no measured thermodynamic level or formation energy of this defect in an amorphous film, so those and their trends with composition are unchecked. In crystalline ZnO, each method makes the vacancy deep, with no stable +1 charge, as is observed. Its filled level's depth there was 32% (1.0 eV) less than its absorption peak's energy in HSE06, which misses our bar of 0.8 eV, and 9 to 11% less in DD-PBE0 and HISS. With no bar set, 53 neutral vacancies' filled levels in amorphous InGaZnO₄ were compared with the mean optical depths of states in two sorts of transistor, which were put down to vacancies only by comparison with DFT. On average HSE06's were 17 and 31% too shallow, DD-PBE0's 36 and 13% too deep, and HISS's within 15%. HSE06's gap of amorphous InGaZnO₄ is 21% under measured ones, and DD-PBE0's and HISS's are 8 to 9% over.", "cell": {"atoms": "In50 Sn10 O95", "side_Å": 12.69, "film's_density_g/cm³": 6.92}, "site": "cell 3, site 110 (In3Sn), an O that was chosen at random, apart from its cell's others", "that_O_in_the_perfect_film": {"its_metals_(and_how_many_O_each_has)": "Sn at 2.07 Å (6 O), In at 2.19 Å (6 O), In at 2.21 Å (6 O), In at 2.33 Å (6 O)", "Bader_charge_e": -1.3, "electron's_potential_energy_over_the_mean_at_O_eV": -0.28, "atoms_within_3.5_Å_xyz": "O 0.00 0.00 0.00; Sn 0.59 1.90 -0.57; In 0.91 -1.73 -0.98; In 0.64 -0.13 2.11; In -1.94 -0.03 -1.28; O 1.78 -1.77 1.03; O 0.89 2.15 1.44; O -1.34 2.22 -1.03; O -0.67 -1.36 -2.37; O 0.65 1.27 -2.53; O -1.00 -2.83 0.25; O 2.64 1.46 -0.90; O -3.12 0.76 0.31; O -1.04 0.94 3.05"}, "cell's_gap_eV": {"r²SCAN": 0.88, "HSE06": 1.86, "DD-PBE0": 2.47, "HISS": 2.81, "HSE06, relaxed": 1.95}, "calculated_static_permittivity_in_the_correction": 17.0, "charges": [{"charge": "+2", "starting_structures": "20, of which 20 went to another place or bonding", "has_settled_at_another_O_site": {"its_metals_(and_how_many_O_each_has)": "Sn at 2.02 Å (5 O), In at 2.28 Å (6 O), In at 2.30 Å (6 O), In at 2.52 Å (6 O)", "Bader_charge_e": -1.3, "electron's_potential_energy_over_the_mean_at_O_eV": 0.39}, "from_the_chosen_site_Å": 3.01, "film's_change": {"furthest_move": "O by 2.99 Å", "move_over_0.5_Å": "6 O and 1 Sn", "bonds_broken": "4 In–O and 1 Sn–O", "bonds_made": "3 In–O and 2 Sn–O"}, "atoms_within_3.5_Å_xyz": "O -1.27 -0.97 -1.33; O -1.35 1.16 1.43; In -2.42 -0.17 0.16; O 2.03 -1.01 -1.08; In -0.17 -0.24 2.50; Sn 0.32 -2.08 -1.56; In 1.98 1.11 -1.36; O -1.55 -1.64 1.60; O 1.42 -1.53 2.08; O 0.94 2.82 -0.31; O 2.68 1.12 0.73; O 0.32 1.50 -2.63; In -1.01 2.77 -1.45; O -2.75 1.41 -1.37", "formation_energy_eV": {"r²SCAN": 1.3, "HSE06": 1.38, "DD-PBE0": 1.93, "HISS": 2.52, "HSE06, relaxed": 1.48}, "of_which_the_images'_correction_in_r²SCAN_eV": 0.33}, {"charge": "+1", "starting_structures": "1, of which 1 gave electrons to the conduction band", "no_form": "r²SCAN found none here, and the hybrids weren't tried."}, {"charge": "0", "starting_structures": "58, of which 55 gave electrons to the conduction band and 3 went to another place or bonding", "no_form": "r²SCAN found none here, and the hybrids weren't tried."}], "level_(+2/0)_from_the_conduction_edge_eV": "None was found: in r²SCAN no starting structure held further electrons at the defect while that stayed at its site, so there it's a shallow donor.", "note_on_the_runs": "A run of rough relaxations has up to four, with the time of all and the steps of the longest.", "run_times": ["rough r²SCAN relaxations of a search, in our DFT code, 32 runs (154 to 155 atoms): 111 to 2,125 s each on 4 vCPUs (AMD EPYC, AMD EPYC 9755, Intel Xeon).", "r²SCAN relaxation and single point, in our DFT code, 2 runs (154 to 155 atoms): 196 to 224 s each on 8 vCPUs (AMD EPYC).", "single points in HSE06, DD-PBE0, HISS, with the search for lower states, in our DFT code, 2 runs (154 to 155 atoms): 35 to 36 s each on one H100.", "HSE06 relaxation and single point, in our DFT code, 2 runs (154 to 155 atoms): 20 s each on one H100.", "the molecule O₂ in each method, in our DFT code (2 atoms): 290 s on 8 vCPUs (AMD EPYC).", "r²SCAN force constants by finite differences, in our DFT code (155 atoms): 207 s on 8 vCPUs (AMD EPYC 9755).", "single points in r²SCAN, HSE06, DD-PBE0, HISS, with the search for lower states, in our DFT code (155 atoms): 120 s on one H100.", "single points in HSE06, with the search for lower states, in our DFT code (155 atoms): 1,050 s on 32 vCPUs (AMD EPYC 9755)."]}